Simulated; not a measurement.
{"series": "Substitutes for Te, and its vacancy, at the 30° Shockley partial (Cd core) in CdTe", "what_changes": "the defect", "about": "These values are gathered from the members' own records, and the series may have further members that aren't given here. A pair of members is compared in the methods that have both. The methods disagree on it if two put it in opposite orders, each by more than any stated margin, and it's otherwise too close to tell if one is within that margin. Signs are counted likewise. A percentage is null where the mean size is within the margin. Agreement between methods doesn't show that they're right.", "quantities": [{"quantity": "the binding energy at the best place found, with the Fermi level at mid-gap unless a note says otherwise, in eV (positive for attraction)", "methods_and_checks": ["Plane-wave PAW DFT, on periodic arrays of dislocations 1 to 4 nm apart. r²SCAN relaxed the structures, and the other methods are single points. This kind of calculation missed its small check against measurements. In Si, r²SCAN binds neutral O 44% and neutral B 90% more strongly than measured, and neutral Au 53% more weakly, though measurements average over sites. A weaker check of sites, mostly against images of nitride alloys, passed with 9 of 10: in eight cases in GaN, AlN and diamond (four from one experiment) r²SCAN puts the solute on the observed side of the core, as its size alone would, and in GaN it picks the dislocation that gathers more Al, but not the one that gathers more Mg. Binding energies in other hosts, and the charge levels, are unchecked."], "members": [{"member": "vacancy", "note": "Its charge is 0 at the core and +2 in the perfect crystal.", "r²SCAN": 0.33, "HSE06": -0.06, "dielectric-dependent r²SCAN hybrid": 0.09}, {"member": "N", "note": "Its charge is −1 at the core and −1 in the perfect crystal. Its record lists doubts."}, {"member": "O", "r²SCAN": 0.39, "HSE06": 0.4, "dielectric-dependent r²SCAN hybrid": 0.41}, {"member": "F", "note": "Its charge is +1 at the core and +1 in the perfect crystal. Its record lists doubts.", "r²SCAN": 0.01, "HSE06": 0.0, "dielectric-dependent r²SCAN hybrid": 0.01}, {"member": "P", "note": "Its charge is −1 at the core and −1 in the perfect crystal. Its record lists doubts."}, {"member": "S", "r²SCAN": 0.13, "HSE06": 0.14, "dielectric-dependent r²SCAN hybrid": 0.14}, {"member": "Cl", "note": "Its charge is +1 at the core and +1 in the perfect crystal. Its record lists doubts.", "r²SCAN": -0.12, "HSE06": -0.1, "dielectric-dependent r²SCAN hybrid": -0.11}, {"member": "As", "note": "Its charge is −1 at the core and −1 in the perfect crystal. Its record lists doubts."}, {"member": "Se", "r²SCAN": 0.08, "HSE06": 0.08, "dielectric-dependent r²SCAN hybrid": 0.09}, {"member": "Sb", "note": "Its charge is −1 at the core and −1 in the perfect crystal. Its record lists doubts."}]}]}